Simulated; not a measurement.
{"formula": "SrCuOsO5", "space_group": "C2/c", "property": "band gap", "method": {"name": "HSE06, without phonons or spin–orbit coupling", "program": "dft", "known_error": "In our one test on a magnet of a 4d or 5d metal HSE06's gap was about 2 eV wider than the measured one, and in 44 magnetic insulators of 3d metals it missed by 0.7 eV on average."}, "notes": ["The least direct gap is taken within one spin.", "HSE06's band edges were sought on its k-mesh, at points where the ground state's bands lie at or near their edges, and where its own levels pointed to a narrower gap. So a place that symmetry doesn't fix is usually taken from those bands, and is only rough.", "HSE06 with spin–orbit coupling isn't set up here for magnets.", "Spin–orbit coupling, which is left out, may change this gap.", "An atomic sphere holds only a third to three quarters of a 4d or 5d ion's spin.", "Coordinates of k are in the reciprocal axes of the conventional cell.", "The remaining notes are on the crystal's structure and ground state.", "r²SCAN binds monovalent Cu in oxides too weakly against divalent Cu and the metal, by about 0.1 eV for each Cu atom in our test against measurement. So it makes Cu₂O unstable against CuO and Cu, though the real one is stable.", "Without a U, r²SCAN can turn an insulating oxide or halide with moments into a metal.", "The magnetic orders were compared without spin–orbit coupling, which is strong on Os, and can change which is lowest.", "r²SCAN can give a metal moments that are too large, or that the real one lacks, and can choose the wrong order."], "caution": "Some of these results are doubtful; see the notes after them.", "values": {"band_gap_eV": 0.68, "gap_type": "indirect", "valence_top_at": "zone-boundary point k = (0, 1, 0)", "conduction_bottom_at": "Γ", "least_direct_gap_eV": 0.85, "least_direct_gap_at": "near k = (0.63, 0, −0.12)", "band_gap_with_spin_orbit_eV": null, "sizes_of_the_largest_moments_within_atomic_spheres_μB": {"Os": 0.84, "Cu": 0.67, "O": 0.11}}, "structure": {"cell": {"a": 6.59, "b": 9.372, "c": 7.304, "beta": 111.95}, "sites": [["Sr", "4e", 0, 0.3326, 0.25], ["Cu", "4e", 0, 0.6874, 0.25], ["Os", "4a", 0, 0, 0], ["O", "4e", 0, 0.0654, 0.25], ["O", "8f", 0.0922, 0.188, 0.5912], ["O", "8f", 0.2077, 0.446, 0.9257]], "relaxed_in": "r²SCAN", "starting_structure": "a calculated one from the Alexandria database"}, "ground_state": {"method": "r²SCAN", "program": "dft", "energy_above_hull_meV_per_atom": 22, "band_gap_eV": 0.0, "band_gap_with_spin_orbit_eV": 0.0, "magnetic_order": "ferromagnetic", "kind_of_order_is_decided_in_this_method": false}, "notes_on_the_results": {"notes": ["Both edges belong to the majority spin.", "HSE06 was started in more than one way, since it can stay in whichever state of an open shell it begins with.", "The run that is given began from a filling of the orbitals that a search in PBEsol+U had found, with a U on the d or f orbitals in its semilocal first stage alone.", "It ends 18 meV per atom below the state that HSE06 reaches from r²SCAN's moments alone, on the same structure.", "Its moments differ in size from r²SCAN's: 0.67 μB on one Cu, against 0.12.", "HSE06's run for the gap ends with other moments than the ground state's: the moment on one Cu goes from 0.12 to 0.67 μB and some moments are opposed to the others.", "HSE06 can hold up moments and open a false gap in a compound of a 4d or 5d metal that is really a metal, as many ruthenates and molybdates are.", "The structure was relaxed as a metal's, since r²SCAN leaves it no gap.", "The remaining notes are on the crystal's structure and ground state.", "The magnetic order is undecided, since the lowest states are too close to rank with confidence."]}, "run_times": {"this_property": ["HSE06 single point with band energies (16 atoms, 84 k-points, bands at 12 k-points, spin-polarised): 9.1 min on 16 vCPUs (Intel Xeon).", "PBEsol+U single point (16 atoms, 18 k-points, spin-polarised): 11 s on 4 vCPUs (Intel Xeon).", "PBEsol+U single point, 5 runs (16 atoms, 18 k-points, spin-polarised): 6 to 10 s each on 16 vCPUs (Intel Xeon), summing to 45 s.", "PBEsol+U search for the lowest filling of the orbitals (16 atoms, 18 k-points, spin-polarised, light settings): 48 s on 4 vCPUs (Intel Xeon).", "HSE06 single point with band energies, 3 runs (16 atoms, 84 k-points, spin-polarised): from 26 min (bands at 11 k-points) to 78 min (bands at 10 k-points) on 16 vCPUs (Intel Xeon), summing to 2.6 h.", "Together these used 45 vCPU-hours."]}}